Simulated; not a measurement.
{"formula": "YPO4", "space_group": "I4_1/amd", "property": "relaxed structure and ground state", "method": {"name": "r²SCAN", "program": "ABINIT 10.8.3", "in_general": "The crystal is relaxed with density functional theory in ABINIT, a plane-wave PAW code, using r²SCAN, a meta-GGA functional, with spin. DFT starts from a learned potential's guess (PET-MAD or PET-OMat) where that lies near the starting structure, and from the starting structure too where the guess goes far. A few collinear magnetic orders are tried wherever a moment survives, and the relaxation keeps the starting symmetry unless such an order lowers it. All this is at 0 K, for perfectly ordered crystals, without zero-point energy, spin–orbit coupling, a Hubbard U or long-range dispersion forces. ABINIT's PAW files are the JTH set, which was made with PBE.", "caveats": ["With this program's PAW files, the formation energies of some oxides, nitrides and fluorides lay 0.04 to 0.07 eV per atom from another program's in tests."]}, "values": {"volume_Å3_per_atom": 11.96, "density_g_per_cm3": 4.26, "formation_energy_eV_per_atom": -3.277, "band_gap_eV": 6.6, "least_direct_gap_eV": 6.81, "magnetic_order": "none"}, "structure": {"origin_choice": 2, "cell": {"a": 6.9, "c": 6.028}, "sites": [["Y", "4a", 0, 0.75, 0.125], ["P", "4b", 0, 0.25, 0.375], ["O", "16h", 0, 0.0752, 0.2155]], "relaxed_in": "r²SCAN", "starting_structure": "a measured one from the Crystallography Open Database", "before_relaxation": {"space_group": "I4_1/amd", "origin_choice": 2, "cell": {"a": 6.882, "c": 6.018}, "sites": [["Y", "4a", 0, 0.75, 0.125], ["P", "4b", 0, 0.25, 0.375], ["O", "16h", 0, 0.0749, 0.2147]]}}, "measured": ["Measured at an unlisted temperature: a = 6.882 Å and c = 6.018 Å (Milligan et al., Inorganica Chimica Acta 60, 39, 1982; COD 1530427). The relaxed volume is 0.7% larger. In the measured cell, the relaxed fractional coordinates put every atom within 0.01 Å of its measured place."], "notes_on_the_results": {"notes": ["Relaxed YPO₄: space group I4_1/amd, 12 atoms in the primitive cell, 11.96 Å³ per atom, 4.26 g/cm³", "Neighbours: Y has 8 O (4 at 2.31 and 4 at 2.38 Å) [distorted YO₈ triangular dodecahedron]. P has 4 O at 1.54 Å. O has 1 P at 1.54 Å and 2 Y at 2.31 and 2.38 Å. The shortest Y–Y distance is 3.76 Å.", "Formation energy: −3.277 eV per atom, from hcp Y (space group P6_3/mmc, ferromagnetic in r²SCAN, unlike the real metal; the moments lower it by about 40 meV per atom), black P (space group Cmce; measured enthalpies usually start from red P or else from white P, which lies higher) and O₂ molecules.", "Magnetism: no moments survive from a start with parallel spins.", "Band gap (r²SCAN): 6.60 eV, indirect, from Γ to a point near k = (0.36, 0.36, 0). The least direct gap is 6.81 eV, at a point near k = (0.19, 0.19, 0). Here k is in the reciprocal axes of the conventional cell."]}, "run_times": {"this_calculation": ["ABINIT, r²SCAN single point, 2 runs (12 atoms): 63 s (32 k-points, spin-polarised, light settings) and 66 s (144 k-points) on 16 vCPUs (Intel Xeon).", "The learned potential PET-OMat, finite-difference Hessian to precondition DFT's relaxation (12 atoms): 11 s on 4 vCPUs (AMD EPYC).", "ABINIT, r²SCAN relaxation (12 atoms, 32 k-points, 2 steps): 82 s on 16 vCPUs (Intel Xeon).", "ABINIT, r²SCAN single point with band energies (12 atoms, 4×4×4 k-mesh, bands at 102 k-points): 1.7 min on 16 vCPUs (Intel Xeon).", "Together these used 84 vCPU-minutes."]}}